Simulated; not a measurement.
{"formula": "RuC4O4F6", "space_group": "P-1", "property": "Mössbauer parameters", "of": {"nucleus": "99Ru"}, "method": {"name": "r²SCAN+rVV10", "program": "dft", "known_error": "In our tests its isomer shifts missed 11 measured ones by 0.06 mm/s on average, of a range of 1.9."}, "notes": ["The parameters are for atoms at rest. Velocities are for the γ ray of 89.4 keV. The coupling is eQVzz, for the excited level's tabulated quadrupole moment Q of +231 mb (Stone, IAEA, INDC(NDS)-0833, 2021).", "The hyperfine field rests on the calculated magnetic order, leaves out its orbital and dipolar parts, which can be as large, and isn't given as a value. In our tests on two oxides, with parallel spins, it was 0.9 and 2.9 times the measured one.", "The isomer shift is against Ru metal, from the density at the nucleus by a straight line that is fitted to the measured shifts of 11 sites. Four of those are complex ions, which we calculated in salts of our own choice. We haven't compared this nucleus's calculated couplings with measured ones.", "The gradients are those of the magnetic state, whose order, uneven filling of the orbitals or slight distortion can give a site a gradient or an asymmetry that the structure's symmetry forbids.", "The gradient at Ru depends on how its open d shell is filled, which spin–orbit coupling, left out here, can change. In our tests on four salts of Fe with nearly degenerate d orbitals, the splittings were mostly 1.6 to 3 times too large.", "The remaining notes are on the crystal's structure and ground state.", "Without a U, the gap in r²SCAN+rVV10 of a compound with moments on an open d shell can be several times too narrow.", "r²SCAN+rVV10 can choose the wrong magnetic order, or give one to a crystal that really has none."], "caution": "The crystal's structure or ground state is in some doubt; see the notes after the results.", "values": {"sites": {"Ru": {"isomer_shift_mm_per_s": -0.57, "quadrupole_coupling_mm_per_s": 1.2, "Vzz_1e21_V_per_m2": 15.5, "asymmetry": 0.33, "Vzz_axis": "towards a neighbouring Ru", "contact_hyperfine_field_T": null}}}, "structure": {"cell": {"a": 5.248, "b": 8.659, "c": 8.179, "alpha": 86.96, "beta": 80.61, "gamma": 85.16}, "sites": [["Ru", "2i", 0.1741, 0.4637, 0.0618], ["C", "2i", 0.0431, 0.2309, 0.8628], ["C", "2i", 0.0551, 0.0721, 0.7843], ["C", "2i", 0.299, 0.6242, 0.7425], ["C", "2i", 0.4776, 0.7018, 0.599], ["O", "2i", 0.0624, 0.6303, 0.7385], ["O", "2i", 0.1377, 0.674, 0.1704], ["O", "2i", 0.2119, 0.2527, 0.9498], ["O", "2i", 0.4101, 0.562, 0.8593], ["F", "2i", 0.1813, 0.9731, 0.2125], ["F", "2i", 0.1711, 0.0815, 0.626], ["F", "2i", 0.1913, 0.9631, 0.864], ["F", "2i", 0.348, 0.7602, 0.4811], ["F", "2i", 0.3319, 0.4007, 0.4682], ["F", "2i", 0.4118, 0.1855, 0.3403]], "relaxed_in": "r²SCAN+rVV10", "starting_structure": "a measured one from the Crystallography Open Database"}, "ground_state": {"method": "r²SCAN+rVV10", "program": "dft", "energy_above_hull_meV_per_atom": 134, "magnetic_order": "ferromagnetic", "kind_of_order_is_decided_in_this_method": false}, "notes_on_the_results": {"notes": ["At Ru the calculation gives a contact hyperfine field of −20.9 T, counted as positive along the crystal's net spin moment.", "By Löwdin's projections, Ru's d orbitals hold 6.68 electrons, and dxy + dx²−y² − (dxz + dyz)/2 − dz² is −0.07, with z along the axis of Vzz. These counts move charge from anions to cations, so they compare only between sites with like neighbours, and to about 0.03 electron. A positive imbalance makes Vzz more positive, but uneven p orbitals, which aren't counted, often outweigh it.", "The remaining notes are on the crystal's structure and ground state.", "The crystal's relaxation moved far from the starting structure.", "Its volume ends 9% smaller and its cell's c ends 10% shorter than in the measured structure from which it began. The calculation leaves out thermal and zero-point expansion.", "The magnetic order is undecided, since the lowest states are too close to rank with confidence.", "The ground state leaves out spin–orbit coupling, which is strong on Ru, and can change or remove the moments, and with them the order and any gap."]}, "run_times": {"this_property": ["r²SCAN+rVV10 single point with electric field gradients (30 atoms, 112 k-points, spin-polarised): 34 s on 16 vCPUs (AMD EPYC).", "r²SCAN+rVV10 single point (30 atoms, 112 k-points, spin-polarised): 61 s on 16 vCPUs (AMD EPYC).", "Together these used 25 vCPU-minutes."]}}